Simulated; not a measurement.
{"formula": "AuSn4", "space_group": "Ccce", "property": "dilute substitutional solute", "of": {"solute": "In"}, "method": {"name": "r²SCAN supercell, relaxed in a fixed cell and corrected for its strain", "program": "dft", "known_error": "In pure non-magnetic metals, plain r²SCAN missed 22 measured heats of solution by 0.13 eV on average and up to 0.5, 32 changes of volume by 0.6 Å³ and up to 3.8, with transition metals' the worst, and 18 bindings with a vacancy by 0.07 eV and up to 0.2, and all three heats at saturation were 0.3 to 0.7 eV too high; no compound was checked."}, "notes": ["One atom of In took the place of one of Sn or Au in a supercell of 60 atoms that repeats every 11.9 Å, and the atoms were relaxed in the fixed cell. Each of two unlike sites was calculated.", "The values leave out spin–orbit coupling.", "The remaining notes are on the crystal's structure and ground state.", "r²SCAN puts grey tin, the reference for Sn, about 0.1 eV per atom too far below white tin, the metal (against the real difference in Mehl et al., arXiv:2010.07168). So a metal's formation energy can be about 0.1 eV too high for each Sn atom, as our fit to measured intermetallics also finds, with a wide scatter. That changes its energy above the hull only where elemental Sn is a competing phase."], "values": {"replaces": "Sn", "heat_of_solution_from_its_element_eV": -0.3, "chemical_potential_of_the_replaced_atom_for_that_heat_from_its_element_eV": 0.0, "heat_of_solution_at_saturation_eV": 0.02, "change_of_volume_Å3_per_solute_atom": -1.1}, "structure": {"origin_choice": 2, "cell": {"a": 6.577, "b": 11.854, "c": 6.538}, "sites": [["Au", "4a", 0, 0.25, 0.25], ["Sn", "16i", 0.1647, 0.1194, 0.5852]], "relaxed_in": "r²SCAN", "starting_structure": "a calculated one from the Materials Project"}, "ground_state": {"method": "r²SCAN", "program": "dft", "energy_above_hull_meV_per_atom": 85, "magnetic_order": "none"}, "notes_on_the_results": {"notes": ["Its heat of solution on Sn is −0.30 eV, counted from tetragonal In (space group I4/mmm), so dissolving it gives off heat. By these energies the host lies above a mixture of other phases, and so can't grow in equilibrium. The conditions that those would set stand in for its growth, with a chemical potential, counted from the element at 0 K, of 0.00 eV for Sn. The heat would be 0.53 eV on Au. At saturation the heat on Sn is 0.02 eV, with chemical potentials, counted from the elements at 0 K, of −0.32 eV for In and 0.00 eV for Sn, in equilibrium with elemental Sn, solid Au₂Sn₃ from our own calculations and solid AuIn₂ from the Materials Project. That heat depends on how stable solid Au₂Sn₃ really is, for which only a predicted structure was used. With little or no cost even then, it may dissolve far beyond the dilute limit, or form a compound that isn't listed. The host lies 85 meV per atom above its competing phases of other formulas, and is taken as level with them for the chemical potentials, which is a convention: setting them by the host and some of those phases could move a heat by many times that much.", "With the In on Sn, relaxing moves the nearest atoms: 2 Au by 0.03 Å outwards; 6 Sn by 0.01 Å inwards on average. The In stays on the site, and as nearest neighbours has 2 Au at 2.90 to 2.94 Å and 7 Sn at 3.04 to 3.47 Å. By the cell's stress and the host's bulk modulus, each atom of In would shrink the crystal by 1.1 Å³, or 4% of a mean atom's volume. This state has no moments, and no run started with one on the solute.", "On Au the In would change the volume by +13.3 Å³, and has 8 Sn at 3.04 to 3.08 Å.", "No site between the atoms was calculated. Each cell was relaxed again after the In had been pushed 0.3 Å off its place, so that no symmetry could hold it. That gained no more than 0.02 eV. A lower form may still have been missed. Zero-point motion and the entropy of vibrations are left out."]}, "run_times": {"this_property": ["Choice of a supercell: 2 s on 16 vCPUs (AMD EPYC).", "r²SCAN single point, 5 runs: from 15 s (10 atoms, 750 k-points) to 10 min (60 atoms, 5×5×5 k-mesh) on 16 vCPUs (AMD EPYC), summing to 15 min.", "r²SCAN relaxation in a fixed cell, 6 runs (60 atoms, 16 k-points): from 62 s (4 steps) to 2.7 min (5 steps) on 16 vCPUs (AMD EPYC), summing to 11 min.", "Together these used 7.0 vCPU-hours.", "Its runs, timed or not, include those on the perfect crystal, but not any shared ones behind its elements' energies and its competing phases."]}}